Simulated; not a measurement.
{"formula": "Hf3SiO8", "space_group": "I-42m", "property": "point defect", "of": {"defect": "P on Si's site"}, "method": {"name": "HSE06 supercell at one k-point, with the atoms held where r²SCAN left them after a search in PBEsol, and corrected for its size", "program": "VASP 6.6.1, with our DFT code for the band gap and the permittivities, and pydefect 0.10.1 for the correction", "known_error": "Twenty donors' levels were 0.13 eV from measured ones on average, but the eight deeper than 0.1 eV were 0.3 off and the worst 1.2."}, "notes": ["Charges from +1 to −1 were calculated, in a supercell of 96 atoms whose images lie 9.9 Å apart. There, at one mean-value k-point, away from Γ, VASP relaxed eight defect structures with PBEsol, and then, with r²SCAN, the best at each charge that the defect held. A relaxation stops, often at its first step in the second functional, once it is predicted to gain under 4 meV more in the first or 8 meV in the second, and that gain is counted. One that runs out of steps may have up to 50 meV left. The size correction (after Kumagai and Oba) uses a static permittivity of 15 to 22 by axis.", "VASP then ran HSE06 on four of the defect's structures and on the perfect cell, with the atoms held. Those are the states that were stable in r²SCAN or might become so, and the hybrid hasn't tested any other charge. The valence-band top is the perfect cell's highest level, moved by r²SCAN's step from its k-point to the true top, and the gap of 6.3 eV is HSE06's by our DFT code. These values leave out spin–orbit coupling, which hardly changes the ground state's gap.", "Only the nearest neighbours are listed, so longer bonds may be left out.", "The remaining notes are on the crystal's structure and ground state.", "The gap in r²SCAN is typically 20 to 30% too narrow, by our tests."], "caution": "Some of these results are doubtful; see the notes after them.", "values": {"host_band_gap_eV": 6.32, "stable_charges": null, "transition_levels": [{"charges": "+1/-1", "above_valence_band_eV": null, "below_conduction_band_eV": null}]}, "structure": {"cell": {"a": 4.934, "c": 10.405}, "sites": [["Hf", "2a", 0, 0, 0], ["Hf", "4d", 0, 0.5, 0.25], ["Si", "2b", 0, 0, 0.5], ["O", "8i", 0.19, 0.19, 0.1614], ["O", "8i", 0.2026, 0.2026, 0.4162]], "relaxed_in": "r²SCAN", "starting_structure": "an ordered model of a disordered alloy, made by putting other elements into a structure from the Materials Project or the Crystallography Open Database and relaxing it with the learned potential PET-OMat"}, "ground_state": {"method": "r²SCAN", "program": "our DFT code", "energy_above_hull_meV_per_atom": 58, "magnetic_order": "none"}, "notes_on_the_results": {"notes": ["The study in r²SCAN has these doubts. At a charge of −1, but for the move of the conduction-band bottom to HSE06's, electrons are bound hardly more deeply than in the perfect crystal, if at all, and may lie on the host. So that charge isn't counted. Whether a charge more negative than +1 is stable isn't known, since that turns on an energy that this method can't give. The hybrid ran only on its structures, so a level beside a charge of −1 isn't settled here either.", "As the Fermi level rises through the gap, the defect's charge seems to go from +1 to −1. (+1/−1) isn't settled, and came out 5.37 eV above the valence-band top and 0.95 eV below the conduction-band bottom. It takes more than one electron at once (negative U), and there the charge 0 lies 0.46 eV higher.", "Counting from the valence-band top, the study from r²SCAN's energies, in the same gap, has (+1/−1) at 5.34 eV. Not all of that study's levels are settled.", "At a charge of +1, it has 4 O at 1.56 Å, where Si had 4 O at 1.66 Å. At a charge of −1, it has 3 O at 1.64 to 1.67 Å, where Si had 4 O at 1.66 Å (of which 1 O is now 2.53 Å away).", "HSE06 often makes so wide a gap too narrow, by a few tenths of an eV or, in the widest, by over 2 eV, so levels may lie further from one edge or both than is given, and one just inside the true gap may be missed."]}, "run_times": {"this_property": ["Our DFT code, HSE06 single point with band energies (12 atoms, 75 k-points, bands at 5 k-points): 48 s on 16 vCPUs (AMD EPYC).", "Our DFT code, r²SCAN single point with band energies (12 atoms, 147 k-points, bands at 4 k-points): 10 s on 4 vCPUs (AMD EPYC).", "Our DFT code, r²SCAN DFPT Γ-point phonons, permittivity and Born charges with their ground state (12 atoms, 75 k-points, further k-points of its own for the field's response): 17 s on 16 vCPUs (AMD EPYC).", "pydefect, finite-size charge corrections, 16 runs: 2 to 4 s each on 4 vCPUs, summing to 41 s.", "Its runs, timed or not, include those on the perfect crystal, and the semilocal search for the defect's structures."]}}